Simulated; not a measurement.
{"formula": "As2Se3", "space_group": "P-1", "property": "point defect", "of": {"defect": "Se vacancy", "site": ["Se", "2i", 0.3219, 0.7824, 0.8853]}, "method": {"name": "HSE06 supercell at one k-point, with the atoms held where r²SCAN+rVV10 left them after a search in PBEsol, and corrected for its size", "program": "VASP 6.6.1, with our DFT code for the band gap and the permittivities, and pydefect 0.10.1 for the correction", "known_error": "Seven anion vacancies' levels were 0.5 eV from measured ones on average."}, "notes": ["Only the nearest neighbours are listed, so longer bonds may be left out.", "The remaining notes are on the crystal's structure and ground state.", "The gap in r²SCAN+rVV10 is typically 20 to 30% too narrow, by our tests."], "caution": "Some of these results are doubtful; see the notes after them.", "structure": {"cell": {"a": 6.063, "b": 9.103, "c": 10.547, "alpha": 102.12, "beta": 102.63, "gamma": 89.73}, "sites": [["As", "2i", 0.0573, 0.1292, 0.1643], ["As", "2i", 0.1786, 0.8173, 0.3373], ["As", "2i", 0.3925, 0.6878, 0.6667], ["As", "2i", 0.3942, 0.3701, 0.8275], ["Se", "2i", 0.0545, 0.2848, 0.8804], ["Se", "2i", 0.0854, 0.0779, 0.3829], ["Se", "2i", 0.2316, 0.3792, 0.2438], ["Se", "2i", 0.2604, 0.4275, 0.6104], ["Se", "2i", 0.3219, 0.7824, 0.8853], ["Se", "2i", 0.4955, 0.881, 0.2551]], "relaxed_in": "r²SCAN+rVV10", "starting_structure": "a guess, made by putting other elements into another crystal's structure, and relaxing or resizing it with learned potentials"}, "values": {"host_band_gap_eV": 1.9, "stable_charges": [0], "further_charges_may_be_stable": true, "transition_levels": []}, "ground_state": {"method": "r²SCAN+rVV10", "program": "our DFT code", "energy_above_hull_meV_per_atom": 21, "magnetic_order": "none"}, "notes_on_the_results": {"notes": ["From another starting structure this defect rearranged the whole cell, so a lower form exists, its energies are upper limits, and its levels may be wrong.", "Charges from +2 to 0 were calculated, in a supercell of 60 atoms whose images lie 11.0 Å apart. There, at one mean-value k-point, away from Γ, VASP relaxed nine defect structures with PBEsol, and then, with r²SCAN+rVV10, the best at each charge that the defect held. A relaxation stops, often at its first step in the second functional, once it is predicted to gain under 4 meV more in the first or 8 meV in the second, and that gain is counted. One that runs out of steps may have up to 50 meV left. The size correction (after Kumagai and Oba) uses a static permittivity of 7.2 to 10.2 by axis. Of two sites it is on the one that is lowest at a charge of +2, by 0.14 eV in PBEsol. Its other charges were started only there, and on another site its levels may differ. Of the six sites that Se has, only three were calculated.", "VASP then ran HSE06 on three of the defect's structures and on the perfect cell, with the atoms held. Those are the states that were stable in r²SCAN or might become so, and the hybrid hasn't tested any other charge. The valence-band top is the perfect cell's highest level, moved by r²SCAN's step from its k-point to the true top, and the gap of 1.9 eV is HSE06's by our DFT code.", "The defect is neutral at every Fermi level, with no level found in the gap. No positive state was found to be stable in the gap (though the crossing (+2/0) lies only 0.18 eV inside the valence band). No negative state was found to be stable in the gap.", "Counting from the valence-band top, the study from r²SCAN+rVV10's energies, in the same gap, has no level in the gap.", "At a charge of 0, one As atom nearby moves 1.0 Å towards the site, and then has 2 Se at 2.41 to 2.44 Å and 1 As at 2.63 Å.", "It didn't settle on every site, so a lower one may have been missed. No run was made at a negative charge, since the search stops where PBEsol shows no level of the defect's own for more electrons, so such a state isn't ruled out.", "The study in r²SCAN has these doubts, which the hybrid hasn't tested. With the Fermi level at the conduction-band bottom, As on Se's site and a distant vacancy of As together cost 1.1 eV less, so there this vacancy may turn into such a pair.", "The remark that a lower form exists rests on a run at a charge of −2, beyond the charges that were calculated here. So a further charge may be stable, but that doesn't show a lower form at any of these.", "The remaining notes are on the crystal's structure and ground state.", "The crystal lies 21 meV per atom above another structure of this formula, a measured one (COD 9011471) in space group P2_1/c."]}, "run_times": {"this_property": ["Our DFT code, r²SCAN single point (20 atoms, 24 k-points): 25 s on 4 vCPUs (AMD EPYC).", "Our DFT code, r²SCAN single point (20 atoms, 72 k-points): 20 s on 16 vCPUs (AMD EPYC).", "Our DFT code, r²SCAN single point with band energies, 3 runs (20 atoms, 24 k-points): from 15 s (bands at 15 k-points) to 26 s (bands at 84 k-points) on 16 vCPUs (AMD EPYC), summing to 61 s.", "Our DFT code, HSE06 single point with band energies (20 atoms, 30 k-points, bands at 4 k-points): 6.8 min on 32 vCPUs (Intel Xeon).", "Our DFT code, r²SCAN single point with band energies (20 atoms, 45 k-points, bands at 4 k-points): 17 s on 16 vCPUs (Intel Xeon).", "Our DFT code, r²SCAN DFPT Γ-point phonons, permittivity and Born charges with their ground state (20 atoms, 36 k-points, further k-points of its own for the field's response): 4.5 min on 16 vCPUs (Intel Xeon).", "pydefect, finite-size charge corrections, 10 runs: 2 to 3 s each on 4 vCPUs (AMD EPYC), summing to 22 s.", "Its runs, timed or not, include those on the perfect crystal, and the semilocal search for the defect's structures."]}}